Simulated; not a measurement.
{"formula": "ZnSnSbAs", "space_group": "Cc", "property": "surface energy and band edges", "of": {"face": "(0 0 1)", "terminations": ["half a plane of SbAs, with ZnSn at 1.52 Å beneath it as cut", "half a plane of SbAs, with ZnSn at 1.52 Å beneath it as cut"]}, "method": {"name": "r²SCAN+rVV10 on a slab, with HSE06 for the band edges that are marked so", "program": "dft", "known_error": "In our tests on ten faces, ionisation energies were on average 0.4 eV off in HSE06 and 0.8 in r²SCAN, and up to 1.1 and 1.7 too low (MgO), and seven faces' affinities 0.3 and 0.4 eV off on average, and up to 0.9 and 1.2; the surface energy is untested."}, "notes": ["The cut leaves half of one plane on each side, and a face that ends in a whole plane can have very different values.", "The cut breaks 2.7 Sn–As (2.63 to 2.64 Å), 2.7 Sn–Sb (2.80 to 2.81 Å), 2.7 Zn–As (2.45 to 2.46 Å) and 2.7 Zn–Sb (2.63 Å) bonds per nm², for the two new faces together.", "The slab's two sides end in the same planes, but their atoms may lie differently, so its energy and stress are their means, and any pair of numbers has one for each.", "The slab is bare and stoichiometric. A learned potential (PET-OMat) chose its cut and starting positions, from which r²SCAN+rVV10 relaxed it, with its middle held. A reconstruction may have been missed.", "The remaining notes are on the crystal's structure and ground state.", "The ground state's two gaps alone don't show whether spin–orbit coupling has inverted the bands.", "With spin–orbit coupling a gap in r²SCAN+rVV10 is usually too narrow, unless the bands are inverted, so it needn't be nearer the real one than the gap without."], "caution": "Some of these results are doubtful; see the notes after them.", "values": {"mean_surface_energy_J_per_m2": 0.76, "ionisation_energy_eV": [4.74, 4.74], "electron_affinity_eV": [4.56, 4.56], "ionisation_energy_hse06_eV": [4.87, 4.88], "electron_affinity_hse06_eV": [4.36, 4.36], "mean_tensile_surface_stress_averaged_over_directions_N_per_m": 1.0, "outer_atoms_move_out_from_slab_middle_A": [{"Sb": 0.1, "As": 0.03}, {"Sb": 0.14, "As": 0.04}]}, "structure": {"cell": {"a": 8.575, "b": 8.574, "c": 7.418, "beta": 125.18}, "sites": [["Zn", "4a", 0, 0.1393, 0], ["Sn", "4a", 0.025, 0.3851, 0.5], ["Sb", "4a", 0.1249, 0.1114, 0.7507], ["As", "4a", 0.1498, 0.3632, 0.2494]], "relaxed_in": "r²SCAN+rVV10", "starting_structure": "a calculated one from the Open Quantum Materials Database", "slab": {"atoms": 64, "thickness_A": 24.3, "surface_cell": {"a": 6.06, "b": 12.13, "gamma": 90.0}}}, "ground_state": {"method": "r²SCAN+rVV10", "program": "dft", "energy_above_hull_meV_per_atom": 12, "magnetic_order": "none"}, "notes_on_the_results": {"notes": ["Relaxing forms new Sb–As bonds of 2.70 Å.", "It moves Sn atoms by up to 1.3 Å, so the values are of a face that has rearranged, and may no longer end as it was cut.", "The values leave out spin–orbit coupling, which takes the crystal's gap from 0.18 to 0.07 eV, and can move both band edges. If it inverts the bands, the real face may have states that cross the gap.", "The remaining notes are on the crystal's structure and ground state.", "In r²SCAN+rVV10, a gap as narrow as this crystal's is often half the real one, or less."]}, "run_times": {"this_property": ["The learned potential PET-OMat, first guess at the structure, which DFT may not use (8 atoms): 9 s on 4 vCPUs (AMD EPYC).", "The learned potential PET-OMat, screening and relaxations of candidate slabs, 4 runs (at most 128 atoms): from 42 s (1 face) to 2.8 min (14 faces) on 16 vCPUs, summing to 5.4 min.", "r²SCAN+rVV10 single point, 37 runs: from 15 s (16 atoms, 80 k-points) to 6.5 min (64 atoms, 45 k-points, cell with vacuum) on 16 vCPUs, summing to 70 min.", "r²SCAN+rVV10 single point, 3 runs (8 atoms): from 19 s (150 k-points) to 29 s (140 k-points) on 4 vCPUs (AMD EPYC), summing to 73 s.", "r²SCAN+rVV10 relaxation in a fixed cell, 10 runs (cell with vacuum): from 33 s (24 atoms, 12 k-points, 6 steps) to 5.1 min (64 atoms, 18 k-points, 6 steps) on 16 vCPUs (AMD EPYC), summing to 21 min.", "HSE06 single point with band energies, 2 runs (8 atoms, 75 k-points): 39 s (bands at 3 k-points) and 50 s (bands at 5 k-points) on 16 vCPUs (AMD EPYC).", "r²SCAN+rVV10 single point with band energies (8 atoms, 75 k-points, bands at 1 k-point): 12 s on 4 vCPUs (AMD EPYC).", "r²SCAN+rVV10 single point with band energies, 2 runs (64 atoms, bands at 17 k-points, cell with vacuum): 3.6 min (12 k-points) and 4.1 min (15 k-points) on 16 vCPUs (AMD EPYC).", "HSE06 single point (24 atoms, 12 k-points, cell with vacuum): 17 min on 16 vCPUs (AMD EPYC).", "HSE06 single point, 3 runs (48 atoms, cell with vacuum): from 32 min (6 k-points) to 72 min (8 k-points) on 32 vCPUs (AMD EPYC), summing to 2.4 h.", "Together these used 111 vCPU-hours.", "These runs were for 7 cuts of its faces together."]}}